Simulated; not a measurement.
{"formula": "LuBiO3", "space_group": "R3c", "property": "lattice thermal conductivity", "of": {"temperature_K": 600}, "method": {"name": "the phonons' Boltzmann equation with three-phonon, four-phonon and isotope scattering, and wave-like tunnelling between branches, on forces from r²SCAN", "program": "The DFT code, phono3py 4.13 and FourPhonon 1.3, with our own scripts for the force constants", "known_error": "In our tests near 300 K, some in PBEsol, crystals that were too anharmonic for this method or had imaginary modes came out at 0.3 to 4 times the measured value."}, "notes": ["The crystal is taken as perfectly ordered, and any mixing of its elements on one kind of site, as in a solid solution, would usually lower the conductivity, and greatly if their masses differ widely.", "Wavevectors q are in the reciprocal axes of the conventional cell.", "The vibrations are calculated without spin–orbit coupling, which can shift them with such heavy atoms.", "The remaining notes are on the crystal's structure and ground state.", "With spin–orbit coupling a gap in r²SCAN is usually too narrow, so it needn't be nearer the real one than the gap without."], "caution": "Some of these results are doubtful; see the notes after them.", "structure": {"cell": {"a": 5.955, "c": 14.895}, "sites": [["Lu", "6a", 0, 0, 0], ["Bi", "6a", 0, 0, 0.2121], ["O", "18b", 0.0369, 0.4258, 0.2755]], "relaxed_in": "r²SCAN", "starting_structure": "a calculated one from the Materials Project"}, "values": {"conductivity_W_per_m_K": null}, "ground_state": {"method": "r²SCAN", "program": "dft", "energy_above_hull_meV_per_atom": 42, "magnetic_order": "none"}, "notes_on_the_results": {"notes": ["The conductivity isn't settled, since at 600 K the calculated widths of its phonons are on average 9.3% of their frequencies, and we trust this perturbation theory only up to 8%. The fitted force constants give no imaginary phonon.", "The solution itself came to 1.82 W/(m K), as a mean over directions. That and the figures below may be far off, and count as no values. In our tests, crystals that were too anharmonic mostly came out at 0.4 to 0.9 times their measured conductivities, but CuI at 4 times. The force constants were fitted to the forces in 142 randomly displaced supercells, with Born charges found by perturbation theory with r²SCAN.", "By direction, the solution came to 1.83 W/(m K) in the plane of a and b, and 1.79 along c.", "The heat capacity is 2.59 MJ/(m³ K). In displacements as large as classical thermal motion's, the cubic forces are 23% of the harmonic ones. The strongest bonds set that figure, which says little of a loosely held atom. Over all the modes, most of which carry little heat, the phonons' widths are on average 9.3% of their frequencies. Four-phonon collisions make 24% of the scattering of those that carry the heat.", "Half of the heat is carried by phonons below 41 cm⁻¹, and nine tenths below 149, in a spectrum that reaches 631. Half is carried by free paths of over 13 nm, in modes that hold 0.84% of the heat capacity. Half is carried by phonons that are faster than 1.9 km/s, and half by those that live longer than 6.2 ps. These medians follow whichever modes still carry the heat, so more scattering can raise them.", "By frequency, in steps of 25 cm⁻¹ from zero, the shares of the heat are 25, 38, 13, 6, 4, 4, 2, 1, 1 and 1%, with 5% above 250. By branch, counted from the lowest at each wavevector, the first 6 carry 20, 32, 20, 2, 3 and 3%, and the other 24 together 18%.", "These are the 8 modes with the largest shares of the heat on this mesh of 729 wavevectors, each with its number of equivalent wavevectors, its frequency, speed and lifetime, and their joint share: branch 2 at q = (1/9, 0, 0), ×6, 16 cm⁻¹, 2.1 km/s, 36 ps, 4.8%; branch 2 at q = (1/9, 0, 1/3), ×6, 22 cm⁻¹, 2.0 km/s, 39 ps, 4.5%; branch 3 at q = (0, 0, 1/3), ×2, 25 cm⁻¹, 3.2 km/s, 33 ps, 3.9%; branch 3 at q = (1/9, 0, 0), ×6, 27 cm⁻¹, 3.9 km/s, 8.5 ps, 3.9%; branch 2 at q = (0, 1/9, 1/3), ×6, 22 cm⁻¹, 2.1 km/s, 29 ps, 3.6%; branch 1 at q = (0, 1/9, 1/3), ×6, 22 cm⁻¹, 2.1 km/s, 28 ps, 3.4%; branch 1 at q = (1/9, 0, 0), ×6, 15 cm⁻¹, 2.0 km/s, 23 ps, 2.8%; branch 3 at q = (0, 1/9, 1/3), ×6, 41 cm⁻¹, 3.8 km/s, 6.9 ps, 2.7%. The modes nearest Γ also stand for the longer waves that the mesh misses, so their shares, and those of the lowest frequencies, depend on the mesh. The four-phonon rates are sampled at random, so the lifetime and share of a mode that is scattered mostly that way can be far off.", "It would be 24% higher without four-phonon scattering, the same with one isotope of each element, and the same by relaxation times, which treat every collision as resisting the flow. Tunnelling between modes gives 29% of it, or 0.53 W/(m K), which is left out of the shares of the heat above. Our own correction for the longest sound waves, which phono3py's mesh samples poorly, gives 10% of the conductivity. In grains of 100 nm, whose walls scatter every phonon, it is 1.57 W/(m K), or 86% as much. Of the heat in those grains, tunnelling aside, half is carried below 47 cm⁻¹ and nine tenths below 167, and the lowest three branches carry 67%. With the bulk crystal's tunnelling, the conductivity within such a grain is 1.60 W/(m K) along a, 1.60 along b and 1.50 along c. Tunnelling isn't calculated again for the mean values without four-phonon scattering, with one isotope of each element and in grains, but is held at 0.53 W/(m K).", "By the fitted force constants, the lowest optical mode at Γ is 73 cm⁻¹, moving the atoms mostly perpendicular to c, with 79% of its kinetic energy on Bi and 17% on Lu; and the lowest mode of the waves that double the cell, at q = (1/2, 0, 1/2), is 46 cm⁻¹, with 59% of its kinetic energy on Bi, 28% on Lu and 13% on O.", "At 600 K its phonons are strongly damped. Heat then also shifts their frequencies, which is left out, and can change the value by a third or more.", "A separate calculation of its harmonic spectrum, by frozen waves, found no imaginary mode at its own wavevectors.", "The remaining notes are on the crystal's structure and ground state.", "Another structure of this formula, one built by analogy in space group C2/c, lies 11 meV per atom below the crystal.", "Without spin–orbit coupling, a wide gap in r²SCAN of an oxide of Bi is typically within about 10% of the measured edge of absorption."]}, "run_times": {"this_property": ["Drawing of randomly displaced supercells: 2 s on 4 vCPUs (AMD EPYC).", "r²SCAN single point, 134 runs: from 6 s (30 atoms, 4 k-points) to 1.8 min (50 atoms, 4 k-points) on 4 vCPUs, summing to 45 min.", "r²SCAN single point, 12 runs (50 atoms, 2×2×2 k-mesh): 8 to 31 s each on 16 vCPUs, summing to 3.1 min.", "r²SCAN DFPT permittivity and Born charges with their ground state (10 atoms, 4×4×4 k-mesh, further k-points of its own for the field's response): 24 s on 4 vCPUs (AMD EPYC).", "phono3py and FourPhonon, phonon Boltzmann transport with three-phonon scattering and randomly sampled four-phonon processes, after a fit of force constants to given forces (10 atoms, 729 three-phonon q-points): 3.9 min on 16 vCPUs (AMD EPYC).", "Together these used 4.9 vCPU-hours."]}}